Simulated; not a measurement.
{"formula": "Ni2IrPd", "space_group": "Pmmm", "property": "relaxed structure and formation energy", "method": {"name": "r²SCAN", "program": "our DFT code", "known_error": "On magnetic metals in our tests, it missed measured formation enthalpies by 0.08 eV per atom and volumes by 2% on average. Its competing phases and elements may have used any of our builds. Put on one zero, their energies agreed within 0.13 meV per atom in nine of ten, but about one magnetic run in fifty ended in another state."}, "notes": ["A learned potential took the relaxation's first steps, and DFT finished it. No distortion of lower symmetry was looked for, except any that an order of spins or orbitals brings, so the crystal may be unstable against one.", "The values with spin–orbit coupling rest on a further run, with no atom moved and the spins started along c. All the others leave it out. In our tests on six compounds, our DFT code and VASP differed by 0.01 eV per atom on average in the coupling's effect on the formation energy.", "The hull is built from a list of measured and predicted phases of these elements, in the same method. Most of those were relaxed by a learned potential and then loosely by DFT, which in a few left the potential's cell as it was.", "In our tests the cohesive energies of 22 transition metals missed by 0.4 eV per atom on average, and a compound carries its elements' errors in proportion.", "The states at the Fermi level are averaged over about 0.1 eV.", "The formation energy is relative to ferromagnetic fcc Ni, fcc Ir and fcc Pd (ferromagnetic in r²SCAN, unlike the real metal; the moments lower that metal by about 10 meV per Pd atom).", "Our list of phases has no other structure of this formula, so none was compared.", "r²SCAN can give a metal moments that are too large, or that the real one lacks, and can choose the wrong order."], "values": {"formation_energy_eV_per_atom": 0.054, "energy_above_hull_meV_per_atom": 72, "cohesive_energy_eV_per_atom": 5.08, "band_gap_eV": 0.0, "states_at_fermi_level_per_eV_per_atom": 0.91, "unenhanced_sommerfeld_coefficient_mJ_per_K2_per_mol_of_atoms": 2.14, "density_g_per_cm3": 13.63, "volume_Å3_per_atom": 12.67, "magnetic_order": "antiferromagnetic", "kind_of_order_is_decided_in_this_method": true, "net_moment_μB_per_formula_unit": 0.0, "formation_energy_with_spin_orbit_eV_per_atom": 0.043, "band_gap_with_spin_orbit_eV": 0.0, "states_at_fermi_level_with_spin_orbit_per_eV_per_atom": 0.93, "dimensions_of_bonding": 3, "is_polar": false, "nearest_neighbours_Å": {"Ni–Ir": 2.55, "Ni–Pd": 2.62}, "neighbours": {"Ni": "4 Ir at 2.55 Å, 4 Ni (1 at 2.56, 2 at 2.67 and 1 at 2.83 Å) and 4 Pd at 2.62 Å [cuboctahedron]", "Ir": "8 Ni at 2.55 Å, 2 Ir at 2.67 Å and 2 Pd at 2.69 Å [cuboctahedron]", "Pd": "8 Ni at 2.62 Å, 2 Pd at 2.67 Å and 2 Ir at 2.69 Å [cuboctahedron]"}, "lowest_mixture_of_other_formulas": [{"formula": "NiIr", "space_group": "I4_1/amd", "share_of_atoms": 0.5, "formation_energy_eV_per_atom": -0.021, "structure_is_from": "Alexandria"}, {"formula": "NiPd3", "space_group": "P4/mmm", "share_of_atoms": 0.333, "formation_energy_eV_per_atom": -0.023, "structure_is_by_analogy": true}, {"formula": "Ni", "share_of_atoms": 0.167}], "energy_above_that_mixture_meV_per_atom": 72}, "structure": {"cell": {"a": 2.668, "b": 3.525, "c": 5.39}, "sites": [["Ni", "2q", 0, 0, 0.2373], ["Ir", "1f", 0.5, 0.5, 0], ["Pd", "1h", 0.5, 0.5, 0.5]], "relaxed_in": "r²SCAN", "before_relaxation": {"source": "a calculated one from the Alexandria database", "space_group": "Pmmm", "cell": {"a": 2.697, "b": 3.537, "c": 5.447}, "sites": [["Ni", "2q", 0, 0, 0.2353], ["Ir", "1f", 0.5, 0.5, 0], ["Pd", "1h", 0.5, 0.5, 0.5]]}}, "run_times": {"relaxation_and_ground_state": ["The learned potential PET-OMat, first guess at the structure, which DFT may not use (4 atoms): 7 s on 4 vCPUs (AMD EPYC).", "Our DFT code, r²SCAN single point, 21 runs: from 4 s (4 atoms, 180 k-points, spin-polarised) to 44 s (8 atoms, 320 k-points, spin-polarised, light settings) on 4 vCPUs, summing to 7.0 min.", "Our DFT code, r²SCAN single point, 2 runs (8 atoms, spin-polarised): 9 s (864 k-points) and 39 s (2,160 k-points) on 16 vCPUs.", "Our DFT code, r²SCAN relaxation, 7 runs (spin-polarised): from 16 s (4 atoms, 700 k-points, 6 steps) to 48 s (8 atoms, 2,160 k-points, 4 steps) on 16 vCPUs (Intel Xeon), summing to 3.6 min.", "Our DFT code, r²SCAN relaxation (4 atoms, 700 k-points, 6 steps): 39 s on 4 vCPUs (Intel Xeon).", "Our DFT code, r²SCAN single point (8 atoms, 320 k-points, spin-polarised, light settings): 35 s on 4 vCPUs (AMD EPYC).", "Our DFT code, r²SCAN single point with band energies (8 atoms, 2,160 k-points, bands at 356 k-points, spin-polarised): 56 s on 16 vCPUs (Intel Xeon).", "Our DFT code, r²SCAN single point with density of states (8 atoms, 216 k-points, 1,728-point k-mesh for the density of states, spin-polarised): 17 s on 16 vCPUs (Intel Xeon).", "Our DFT code, r²SCAN+SOC single point with density of states (8 atoms, 216 k-points, 1,728-point k-mesh for the density of states): 63 s on 16 vCPUs (Intel Xeon).", "Together these used 2.3 vCPU-hours."]}}